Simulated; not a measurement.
{"formula": "EuRh2P2", "space_group": "I4/mmm", "property": "vacancy", "of": {"defect": "Rh vacancy", "charge": 0}, "method": {"name": "r²SCAN supercell, relaxed in a fixed cell", "program": "dft", "known_error": "In 25 pure metals the vacancy's energy was 0.3 eV from the measured one on average and up to 1.1 eV off; no alloy or metallic compound was checked, and of magnetic compounds only two oxides, whose O vacancies were 0.3 and 0.9 eV too high."}, "notes": ["It is in an antiferromagnetic supercell of 80 atoms that repeats every 11.4 Å.", "Without a U, a semilocal functional misjudges the 4f shell of Eu. So a vacancy that changes the number of 4f electrons may be 1 eV or more off, and in an oxide one that adds to them is probably too cheap.", "In the compound the chemical potential of Rh is at most its element's, and wherever it is lower, the vacancy costs less by as much.", "The remaining notes are on the crystal's structure and ground state.", "A real form can lie above another if it is made at high pressure or temperature. DFT can also misrank two forms, as r²SCAN puts rutile above anatase, and hcp Co above bcc.", "r²SCAN can make the volume of a compound of divalent Eu 5% too small.", "r²SCAN puts europium's filled 4f states too high, which often closes a gap.", "r²SCAN can choose the wrong magnetic order in a metal."], "values": {"formation_energy_with_its_atom_put_in_its_element_eV": 1.08, "the_same_with_no_atom_moved_eV": 1.25, "element_as": "fcc Rh (space group Fm-3m)", "change_of_net_moment_muB": 0.0}, "structure": {"cell": {"a": 4.014, "c": 9.911}, "sites": [["Eu", "2a", 0, 0, 0], ["Rh", "4d", 0, 0.5, 0.25], ["P", "4e", 0, 0, 0.3846]], "relaxed_in": "r²SCAN", "starting_structure": "a calculated one from the Materials Project"}, "ground_state": {"method": "r²SCAN", "program": "dft", "energy_above_hull_meV_per_atom": 70, "magnetic_order": "antiferromagnetic"}, "notes_on_the_results": {"notes": ["Relaxing moves the nearest atoms: 4 P by 0.06 Å inwards; 4 Rh by 0.02 Å outwards.", "A learned potential (PET-OMat) gave DFT its first guess, and found no other low minimum by pushing the atoms around this vacancy.", "The remaining notes are on the crystal's structure and ground state.", "The crystal lies 70 meV per atom above another structure of this formula, one built by analogy with a form of EuIr₂P₂, in space group P3_221."]}, "run_times": {"this_property": ["The learned potential PET-OMat, relaxations of a supercell with a vacancy (79 atoms, 1 defect position): 46 s on 16 vCPUs (AMD EPYC).", "r²SCAN relaxation in a fixed cell, 2 runs (16 k-points, spin-polarised, 4 steps): 3.5 min (80 atoms) and 3.8 min (79 atoms) on 16 vCPUs (Intel Xeon).", "r²SCAN single point, 3 runs (spin-polarised): from 30 s (10 atoms, 1,000 k-points) to 9.0 min (79 atoms, 5×5×5 k-mesh) on 16 vCPUs, summing to 11 min.", "r²SCAN single point (10 atoms, 128 k-points, spin-polarised): 13 s on 4 vCPUs (Intel Xeon).", "Together these used 5.0 vCPU-hours.", "Its runs, timed or not, include those on the perfect crystal, but not any shared ones behind its element's energy."]}}